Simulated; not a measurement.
{"series": "Exchange of hydroxide, oxide or water for Cl⁻, and a proton, to give W(VI) with n × chloride, at a net charge of −2", "what_changes": "the number of ligands, n", "about": "These values are gathered from the members' own records, and the series may have further members that aren't given here. A pair of members is compared in the methods that have both. The methods disagree on it if two put it in opposite orders, each by more than any stated margin, and it's otherwise too close to tell if one is within that margin. Signs are counted likewise. A percentage is null where the mean size is within the margin. Agreement between methods doesn't show that they're right.", "quantities": [{"quantity": "log₁₀ K of exchange, with no outer waters", "methods_and_checks": ["Single points in def2-TZVPD and SMD water, with any CCSD(T) in a local approximation (DLPNO) and near its basis limit, on B3LYP-D4's structures and vibrations of the lowest forms that a learned potential proposed, at 25 °C. Each species' form was chosen by ωB97M-V, allowing for outer waters, and so needn't be its lowest without them, or in another method. We found too few measured constants of this sort to check it. As a rough guide, this is the check of our binding constants. Against 553 binding constants that were measured, or follow from measured constants, ωB97M-V's values with no outer waters were 9.3 powers of ten off on average (185% of their mean size), with a mean error of +9.3.", "The local approximation can err more for a metal's oxo ions than for other species. On seven such reactions it was within 0.04 eV of canonical CCSD(T) for four, and off by 1.0, 2.2 and 2.3 powers of ten for the rest, the last being for HMnO₄'s pKa with no outer waters, which it puts at −2.0 against the canonical −4.3 (about 50% off)."], "members": [{"member": "n = 1", "note": "[WO₄]²⁻ + Cl⁻ + H₂O + H⁺ ⇌ [WO₂Cl(OH)₃]²⁻.", "ωB97M-V": 3.4, "PBE0-D3(BJ)": 4.6, "r²SCAN-D4": 5.7, "LC-ωPBE-D3(BJ)": 5.6, "CCSD(T)": 4.1}, {"member": "n = 2", "note": "[WO₂Cl(OH)₃]²⁻ + Cl⁻ + H⁺ ⇌ [WO₂Cl₂(OH)₂]²⁻ + H₂O.", "ωB97M-V": 9.1, "PBE0-D3(BJ)": 12.4, "r²SCAN-D4": 10.9, "LC-ωPBE-D3(BJ)": 12.3, "CCSD(T)": 12.8}], "agreement": {"margin": 0.5, "all methods": {"on_each_member's_sign": {"agree": 2, "disagree": 0}, "on_each_pair's_order": {"agree": 1, "disagree": 0}}, "PBE0-D3(BJ) against ωB97M-V": {"on_each_member's_sign": {"agree": 2, "disagree": 0}, "on_each_pair's_order": {"agree": 1, "disagree": 0}, "mean_difference": 2.25, "mean_absolute_difference_as_percent_of_the_mean_size": 36.0, "mean_absolute_difference_in_changes_between_members_as_percent_of_their_mean_size": 36.8}, "r²SCAN-D4 against ωB97M-V": {"on_each_member's_sign": {"agree": 2, "disagree": 0}, "on_each_pair's_order": {"agree": 1, "disagree": 0}, "mean_difference": 2.05, "mean_absolute_difference_as_percent_of_the_mean_size": 32.8, "mean_absolute_difference_in_changes_between_members_as_percent_of_their_mean_size": 8.8}, "LC-ωPBE-D3(BJ) against ωB97M-V": {"on_each_member's_sign": {"agree": 2, "disagree": 0}, "on_each_pair's_order": {"agree": 1, "disagree": 0}, "mean_difference": 2.7, "mean_absolute_difference_as_percent_of_the_mean_size": 43.2, "mean_absolute_difference_in_changes_between_members_as_percent_of_their_mean_size": 17.5}, "CCSD(T) against ωB97M-V": {"on_each_member's_sign": {"agree": 2, "disagree": 0}, "on_each_pair's_order": {"agree": 1, "disagree": 0}, "mean_difference": 2.2, "mean_absolute_difference_as_percent_of_the_mean_size": 35.2, "mean_absolute_difference_in_changes_between_members_as_percent_of_their_mean_size": 52.6}}}, {"quantity": "the product's shortest bond from the centre to that ligand, in Å", "methods_and_checks": ["B3LYP-D4 in C-PCM water, with no outer waters. Each species' form was chosen by ωB97M-V, allowing for outer waters, and so needn't be its lowest without them, or in another method."], "members": [{"member": "n = 1", "note": "In [WO₂Cl(OH)₃]²⁻.", "B3LYP-D4": 2.899}, {"member": "n = 2", "note": "In [WO₂Cl₂(OH)₂]²⁻.", "B3LYP-D4": 2.718}]}]}